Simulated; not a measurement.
{"formula": "Sc4Pt3Au", "space_group": "R-3m", "property": "Bader charges", "method": {"name": "r²SCAN, with Bader's analysis of the density", "program": "our DFT code", "known_error": "In our tests on over 100 crystals, our DFT code's and VASP's mean charges of an element differed by 0.01 e in the median, and by about 0.3 e at most, in perchlorates, where our DFT code's match a calculation with all the electrons."}, "notes": ["A Bader charge is not an oxidation state: in a salt it's usually smaller, and in an alloy it also counts how the atoms share the space.", "Our own script averages the atoms' charges, and gives any maximum of the density on a bond between two like atoms of a non-metal or metalloid to those atoms.", "Electrons between the atoms, as in an electride, count as an atom's unless the density has a maximum there.", "The values leave out spin–orbit coupling."], "values": {"mean_charges_e": {"Sc": 1.68, "Pt": -1.76, "Au": -1.45}, "mean_basin_volumes_Å3": {"Sc": 10.3, "Pt": 26.1, "Au": 25.5}}, "structure": {"cell": {"a": 4.676, "c": 22.968}, "sites": [["Sc", "6c", 0, 0, 0.1231], ["Sc", "6c", 0, 0, 0.3735], ["Pt", "3a", 0, 0, 0], ["Pt", "6c", 0, 0, 0.2513], ["Au", "3b", 0, 0, 0.5]], "relaxed_in": "r²SCAN", "starting_structure": "a calculated one from the Alexandria database"}, "ground_state": {"method": "r²SCAN", "program": "our DFT code", "energy_above_hull_meV_per_atom": 13, "magnetic_order": "none"}, "run_times": {"this_property": ["Our DFT code, r²SCAN single point with Bader charges (8 atoms, 784 k-points): 16 s on 4 vCPUs (AMD EPYC)."]}}